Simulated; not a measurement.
{"series": "RhCp(CO)2* + O* → RhCp(CO)* + CO2* (Cp is cyclopentadienyl, C5H5) on Rh(111)", "what_changes": "the layer that covers the face", "about": "These values are gathered from the members' own records, and the series may have further members that aren't given here. A pair of members is compared in the methods that have both. The methods disagree on it if two put it in opposite orders, each by more than any stated margin, and it's otherwise too close to tell if one is within that margin. Signs are counted likewise. A percentage is null where the mean size is within the margin. Agreement between methods doesn't show that they're right.", "quantities": [{"quantity": "the top above the reactants, in eV", "methods_and_checks": ["Plane-wave PAW DFT. rev-vdW-DF2 made the structures and vibrations, from starts that learned potentials proposed, and r²SCAN+rVV10, optB88-vdW and RPBE are single points on those structures. optB88-vdW is close kin to rev-vdW-DF2, so their agreement shows little. RPBE has no dispersion, so it binds large fragments too weakly, to the slab and to each other. A star marks what is adsorbed. Energies are electronic, with no zero-point energy unless they say so. PET-MAD ran with D3 dispersion. A covered cell keeps its whole layer, and no barrier to getting through that is counted. Against 15 barriers of small molecules on Ru, Rh, Ir and NiAl, derived from measurements (three are those of functionals that match molecular beams, one of them RPBE), the mean absolute error was 0.41 eV (46% of the mean size) in rev-vdW-DF2, 0.50 (55%) in r²SCAN+rVV10, 0.35 (39%) in optB88-vdW and 0.16 (18%) in RPBE. On average rev-vdW-DF2 put the 7 from the gas 0.56 eV (77%) too low, the 5 splittings on the surface 0.29 eV (31%) too low and the 3 recombinations 0.28 eV (22%) too high. In rev-vdW-DF2, 29 differences between them of over 0.2 eV (0.87 on average) were 58% off, and 86% had the right sign. So rev-vdW-DF2 missed our pass mark (0.2 eV and 25%, with differences under 50% off and 85% right in sign). RPBE met it. Trends between faces are barely tested. No measured case had a halogen, a precursor or a large ligand, or was on Mo or a silicide. That check is of clean faces. Among spectators only two values were checked, water's binding among O on Ru and CO's barrier to burning among O on Rh (with 0.44 of a layer, against the measured 0.5), and the mean absolute error was 0.18 eV (20% of the mean size) in rev-vdW-DF2, 0.33 (37%) in r²SCAN+rVV10, 0.18 (21%) in optB88-vdW and 0.27 (30%) in RPBE. These are too few for a pass."], "members": [{"member": "none", "rev-vdW-DF2": 1.31, "r²SCAN+rVV10": 1.41, "optB88-vdW": 1.33, "RPBE": 1.45}, {"member": "O*, 8 in the cell, or 5.1 a nm²", "note": "Its own record lists doubts.", "rev-vdW-DF2": 1.4, "r²SCAN+rVV10": 1.46, "optB88-vdW": 1.38, "RPBE": 1.45}, {"member": "O*, 16 in the cell, or 10.2 a nm²", "note": "Its own record lists doubts.", "rev-vdW-DF2": 1.15, "r²SCAN+rVV10": 1.23, "optB88-vdW": 1.16, "RPBE": 1.26}], "agreement": {"margin": 0.05, "all methods but RPBE": {"on_each_member's_sign": {"agree": 3, "disagree": 0}, "on_each_pair's_order": {"agree": 2, "disagree": 0, "too_close_to_tell": 1}}, "all methods": {"on_each_member's_sign": {"agree": 3, "disagree": 0}, "on_each_pair's_order": {"agree": 2, "disagree": 0, "too_close_to_tell": 1}}, "r²SCAN+rVV10 against rev-vdW-DF2": {"on_each_member's_sign": {"agree": 3, "disagree": 0}, "on_each_pair's_order": {"agree": 2, "disagree": 0, "too_close_to_tell": 1}, "mean_difference": 0.08, "mean_absolute_difference_as_percent_of_the_mean_size": 6.2, "mean_absolute_difference_in_changes_between_members_as_percent_of_their_mean_size": 16.0}, "optB88-vdW against rev-vdW-DF2": {"on_each_member's_sign": {"agree": 3, "disagree": 0}, "on_each_pair's_order": {"agree": 2, "disagree": 0, "too_close_to_tell": 1}, "mean_difference": 0.00333, "mean_absolute_difference_as_percent_of_the_mean_size": 1.3, "mean_absolute_difference_in_changes_between_members_as_percent_of_their_mean_size": 16.0}, "RPBE against rev-vdW-DF2": {"on_each_member's_sign": {"agree": 3, "disagree": 0}, "on_each_pair's_order": {"agree": 2, "disagree": 0, "too_close_to_tell": 1}, "mean_difference": 0.1, "mean_absolute_difference_as_percent_of_the_mean_size": 7.8, "mean_absolute_difference_in_changes_between_members_as_percent_of_their_mean_size": 36.0}}}]}